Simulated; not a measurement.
{"property": "core-level binding energies and their shifts (XPS)", "surface": "β-Si₃N₄(0001) with 6.0 NH₂ and 6.0 NH per nm²", "species": "What this step leaves on the surface.", "step": "First ligand exchange, on β-Si₃N₄(0001) with 6.0 NH₂ and 6.0 NH per nm²: SiCl₄ binds at N–H and loses Cl as HCl", "equation": "N–H* + SiCl₄ → N–SiCl₃* + HCl", "notation": "A star marks what is bound to the surface.", "molecules": ["SiCl₄, silicon tetrachloride", "HCl, hydrogen chloride"], "structure_from": "r²SCAN+rVV10 in our DFT code relaxed it, after a search with a learned potential. In that functional the step's energy is -0.32 eV, where a negative one is downhill. That doesn't show that the step occurs, and the product may have lower forms.", "series": ["Core levels after a step on several surfaces: SiCl₄ binds at X–H and loses Cl as HCl, changing the surface", "Core levels after a step on β-Si₃N₄(0001) with 6.0 NH₂ and 6.0 NH per nm²: MCl₄ binds at N–H and loses Cl as HCl, changing the central atom M", "Core levels after a step on β-Si₃N₄(0001) with 6.0 NH₂ and 6.0 NH per nm²: SiL₄ binds at N–H and loses L as HL, changing the ligand L", "Core levels after a step on β-Si₃N₄(0001) with 6.0 NH₂ and 6.0 NH per nm²: a precursor of Si binds at N–H and loses Cl as HCl, changing the rest of the precursor", "Core levels after a step on β-Si₃N₄(0001) with 6.0 NH₂ and 6.0 NH per nm²: SiCl₄ loses one Cl after another, the first as it arrives from the gas, changing the number of ligands already lost"], "slab": "The slab was cut from the bulk crystal, with five atomic planes. Its lowest layers are held at the bulk's places, and their cut bonds are capped with H. Its top was annealed with the learned potential PET-MAD-S 1.6, and r²SCAN+rVV10 then chose among several forms. Here its cell has 46 Si, 69 N, 44 H and 3 Cl in all, on 1.50 nm², which makes 0.67 of the added species per nm². The crystal's own narrow channels run straight through the slab, to its held back.", "definition": "A binding energy is the energy that takes one electron out of that atom's core shell, with the other electrons relaxed and the nuclei held, as in the main line of an X-ray photoelectron spectrum (XPS). It counts from the clean face's vacuum level, with the substrate's own lines held where they are on the clean face, as spectra are aligned in practice. A measured spectrum counts from the sample's Fermi level, and so lies several eV lower, so it's the distances between the lines here, the substrate's included, that compare with one. A shift is this line less the other, so that a positive one is a higher binding energy. Its initial-state part is the change in the depth of the shell's Kohn–Sham level without a hole, and its final-state part is the rest, which is negative where the hole is better screened. Satellites, multiplets and vibrations are left out.", "method": "Plane-wave PAW DFT in VASP 6.6.1, in r²SCAN, HSE06 and PBEsol, all on that one structure, with a cutoff of 450 eV, real-space projectors, Gaussian smearing of 0.05 eV, the Γ point, and the Coulomb kernel cut off across the vacuum. The PAW files are Si_GW, N_GW, H and Cl_GW. Each energy is the difference of two self-consistent total energies, with and without the hole (ΔSCF). The hole is spherical and has no spin, and the rest of the core is frozen. The runs have no spin. The electron leaves the slab. Our own classical correction turns the thin slab, with a hole in every cell, into a thick solid with one hole. It treats the hole as a charge in a layered dielectric (after Komsa and Pasquarello, Phys. Rev. Lett. 110, 095505, 2013), whose permittivity is the slab's own answer to a field in r²SCAN. With a hole the bands' fillings are held, with few or no empty bands, so VASP's warnings of too few bands and of their order are expected. The energy is minimised until a step gains under 3 meV, or for at most 16 steps (twice, if those still gain over 30), in PBEsol from the ground state's orbitals, and then in each other functional from the last one's. That aims at the state which grows out of the ground state, though where the hole pulls an empty level down, electrons can drift into it. Charges are Bader's, from critic2, and count the hole's own. They're only a rough guide to a shift, since a hole makes its atom's basin swell, and the border between two atoms of one element moves easily. So a species' gain of Bader electrons overstates what the hole draws from the slab, most of all where its atom is bonded to the surface. A bond here is a distance within about 0.4 Å of the sum of two covalent radii. For H that is 0.3 Å, so a line's fragment may be named without an H that bridges to the surface.", "scale": "The calculation gives only differences, so each functional is made to match one measured line of each element, which no shift depends on: Si 2p3/2 at 107.1 eV in SiH4 gas (our estimate from the 107.3 eV that Ozaki et al., 2016 give for Si 2p, which we take for the doublet's centre); Cl 2p3/2 at 207.39 eV in HCl gas (as given by Beach, 1985); N 1s at 405.52 eV in NH3 gas (as given by Jana and Herbert, 2023).", "known_errors": "Our lab check was on OH, water and small molecules on oxides, half of them on TiO₂. r²SCAN missed 14 measured shifts between two lines of one element in one sample by 0.30 eV on average, or 11% of their mean size (HSE06 by 0.31 eV and PBEsol by 0.29 eV), and by 1.1 at most, and had the right sign in 14 of the 14 of 0.2 eV or more. It missed 4 distances between lines of unlike elements by 0.34 eV on average, or 0.16% (HSE06 by 0.26 eV and PBEsol by 0.53 eV), and by 0.5 at most. That met our own marks. It had no case like this one, with such a species on this sort of substrate, so these values' errors may be larger. On the molecules by which we chose the PAW files, r²SCAN's shifts differed on average from those of all-electron PySCF, whose whole core relaxes, by 0.18 eV for Si (7%; 6 molecules; 0.11 eV in the final-state part alone), 0.09 eV for Cl (3%; 7 molecules; 0.03 eV in the final-state part alone) and 0.04 eV for N (1%; 8 molecules; 0.02 eV in the final-state part alone). In tests on a few insulators and semiconductors, a line moved by 0.03 eV on average and 0.16 at most with the holes twice as far apart, at the same coverage (21 holes, in PBEsol); by 0.03 eV on average and 0.10 at most with a thicker slab (9 holes, in PBEsol); by 0.01 eV on average and 0.08 at most with a finer k-mesh (15 holes, in PBEsol); by 0.03 eV on average and 0.13 at most with a cutoff of 600 eV and exact projectors (9 holes, in r²SCAN). Between our thin slabs of one compound, the distance of the substrate's own lines from each other varies by up to about 0.4 eV (0.7 in SrTiO₃). No shift of a surface species from a free molecule was checked against measurements, and such a one also has the error of the face's vacuum level. The lines are for this coverage, and include the field of the species in the other cells. In three PBEsol tests outside metals, a quarter of the coverage moved a line by 0.14 to 0.37 eV, or 14 to 27% of the species' change to the vacuum level. A line also depends on its structure: bonds 0.02 Å shorter moved one molecule's Hf 4f by 0.22 eV.", "substrate": {"about": "Its own lines are of a hole on one atom near the clean slab's middle, which is only 4 Å under its outermost atoms, moved by their initial-state shifts to the mean of that element's atoms there.", "binding_energy_eV": {"Si 2p3/2": {"r²SCAN": 104.67, "HSE06": 104.68, "PBEsol": 104.55}, "N 1s": {"r²SCAN": 400.42, "HSE06": 400.44, "PBEsol": 400.55}}, "standard_deviation_of_those_atoms'_levels_in_r²SCAN_eV": {"Si": 0.05, "N": 0.1}, "electronic_permittivity_in_the_slab's_middle_in_r²SCAN": 4.1, "change_of_the_vacuum_level_from_the_clean_face's_in_r²SCAN_eV": 0.63}, "lines": [{"line": "Si 2p3/2", "atom": "Si1", "which_is": "Si in Cl3Si, bonded to 3 Cl, and to N of the surface", "atoms_like_it_with_itself": 1, "bond_lengths_ang": {"Cl": [2.05, 2.05, 2.05], "surface N": [1.66]}, "height_over_the_clean_face's_outermost_heavy_atom_ang": 1.6, "binding_energy_eV": {"r²SCAN": 107.38, "HSE06": 107.46, "PBEsol": 107.15}, "shifts": [{"from": "the substrate's own line", "eV": {"r²SCAN": 2.71, "HSE06": 2.78, "PBEsol": 2.6}, "initial-state_part_in_r²SCAN_eV": 2.45, "final-state_part_in_r²SCAN_eV": 0.26}, {"from": "free SiCl4's Si bonded to 4 Cl", "eV": {"r²SCAN": -2.82, "HSE06": -2.82, "PBEsol": -2.83}, "initial-state_part_in_r²SCAN_eV": -1.78, "final-state_part_in_r²SCAN_eV": -1.04}], "in_r²SCAN": {"bader_charge_without_and_with_the_hole_e": [2.96, 2.56], "species'_gain_of_bader_electrons_with_the_hole": 0.38, "correction_for_the_hole's_images_already_included_eV": 2.34}}, {"line": "Cl 2p3/2", "atom": "Cl2", "which_is": "Cl in Cl3Si, bonded to Si", "atoms_like_it_with_itself": 3, "bond_lengths_ang": {"Si": [2.05]}, "height_over_the_clean_face's_outermost_heavy_atom_ang": 2.5, "binding_energy_eV": {"r²SCAN": 204.57, "HSE06": 204.57, "PBEsol": 204.52}, "shifts": [{"from": "free SiCl4's Cl bonded to Si", "eV": {"r²SCAN": -2.14, "HSE06": -2.15, "PBEsol": -2.17}, "initial-state_part_in_r²SCAN_eV": -1.18, "final-state_part_in_r²SCAN_eV": -0.96}], "in_r²SCAN": {"bader_charge_without_and_with_the_hole_e": [-0.76, 0.02], "species'_gain_of_bader_electrons_with_the_hole": 0.13, "correction_for_the_hole's_images_already_included_eV": 2.43}}, {"line": "N 1s", "atom": "N3", "which_is": "surface N bonded to H and Si, and to Si of the species", "atoms_like_it_with_itself": 1, "bond_lengths_ang": {"H": [1.04], "Si": [1.74], "species Si": [1.66]}, "hydrogen_bonds": ["donated to N, 1.78 Å from the H"], "height_over_the_clean_face's_outermost_heavy_atom_ang": -0.1, "binding_energy_eV": {"r²SCAN": 401.68, "HSE06": 401.7, "PBEsol": 401.75}, "shifts": [{"from": "the substrate's own line", "eV": {"r²SCAN": 1.26, "HSE06": 1.27, "PBEsol": 1.2}, "initial-state_part_in_r²SCAN_eV": 0.87, "final-state_part_in_r²SCAN_eV": 0.39}], "in_r²SCAN": {"bader_charge_without_and_with_the_hole_e": [-2.06, -1.61], "correction_for_the_hole's_images_already_included_eV": 2.17}}], "agreement_of_the_functionals": {"shifts_whose_sign_they_agree_on": 4, "shifts_whose_sign_they_disagree_on": 0, "their_mean_span": "0.07 eV, or 3% of the shifts' mean size"}, "clean_face's_top_atoms'_binding_energies_in_r²SCAN_eV": ["N bonded to 2 H and Si, 0.0 Å deep: 402.16", "Si bonded to 4 N, 1.4 Å deep: 104.83", "N bonded to H and 2 Si, 1.5 Å deep: 400.95", "N bonded to 3 Si, 1.2 Å deep: 400.59", "Si bonded to 4 N, 2.9 Å deep: 104.71", "N bonded to 3 Si, 2.9 Å deep: 400.64"], "structure": {"about": "In Å, with z along the outward normal. The atoms with lines are numbered, and the rest of the species and the slab's nearest atoms follow.", "cell_ang": [[13.158, 0.0, 0.0], [-6.579, 11.395, 0.0], [0.0, 0.0, 21.0]], "atoms": ["Si1 0.00 0.00 0.00", "Cl2 -0.04 -1.84 0.89", "N3 -0.09 -0.18 -1.65", "Cl 1.72 0.91 0.65", "Cl -1.53 1.11 0.80", "H -0.16 -1.18 -1.95", "Si -0.52 0.80 -3.01", "H 2.19 0.40 -2.36", "H 1.87 3.21 -0.75", "H -1.47 3.37 -0.74", "N 0.15 -2.51 -3.08", "N -0.10 -0.05 -4.46", "N 0.14 2.37 -2.81", "H 0.96 -2.67 -2.47", "N -2.21 1.02 -3.09", "H -1.40 -4.08 -0.74", "H -3.32 -0.08 -1.43", "H 4.04 0.63 -1.41", "H -2.56 1.69 -2.40", "N 2.51 1.04 -3.09", "Si 0.63 -1.62 -4.48", "N 2.29 3.53 -1.61", "H 1.81 -4.33 -0.75", "N -1.91 3.69 -1.60"]}, "run_times": ["the ground state of a slab in VASP, in PBEsol and then r²SCAN and then HSE06, with its answer to a field (162 atoms): 1,495 s on 16 vCPUs (AMD EPYC).", "a core hole of a slab in VASP, in PBEsol and then r²SCAN and then HSE06, 3 runs (162 atoms): 962 to 1,511 s each on 16 vCPUs (AMD EPYC)."]}